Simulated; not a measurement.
{"formula": "RbSrCrF6", "space_group": "Imma", "property": "electric field gradients and quadrupole couplings", "method": {"name": "r²SCAN+U (U = 1 eV on Cr)", "program": "dft", "known_error": "In our tests on 74 crystals, none a known magnet or with a U, 83 quadrupole couplings lay typically 10% from the measured ones, but small ones can be far off, and in four salts with nearly degenerate d orbitals Fe's Mössbauer splittings were mostly 1.6 to 3 times too large."}, "notes": ["The gradients are for atoms at rest. Vzz is the tensor's principal value of largest size. A coupling is the size of eQVzz/h, for the isotope's tabulated quadrupole moment Q (Stone, IAEA, INDC(NDS)-0833, 2021). A site's number counts its element's sites in the structure's order.", "The gradients are those of the magnetic state, whose order, uneven filling of the orbitals or slight distortion can give a site a gradient or an asymmetry that the structure's symmetry forbids. Where it makes a site's atoms differ, the largest is given. An NQR line leaves out the hyperfine field of that order, which would split it.", "The remaining notes are on the crystal's structure and ground state.", "In our tests on five chlorides and bromides, the gap in r²SCAN with a U was up to 1.5 eV too narrow. We have tested no fluoride, whose gap may be several eV too narrow.", "r²SCAN+U can choose the wrong magnetic order, or give one to a crystal that really has none."], "caution": "The crystal's structure or ground state is in some doubt; see the notes after the results.", "structure": {"cell": {"a": 7.373, "b": 7.967, "c": 10.11}, "sites": [["Rb", "4e", 0, 0.25, 0.5949], ["Sr", "4a", 0, 0, 0], ["Cr", "4c", 0.25, 0.25, 0.25], ["F", "4e", 0, 0.25, 0.1876], ["F", "4e", 0, 0.25, 0.8756], ["F", "16j", 0.2136, 0.0821, 0.3798]], "relaxed_in": "r²SCAN+U (U = 1 eV on Cr)", "starting_structure": "a calculated one from the Alexandria database"}, "values": {"sites": {"Rb": {"Vzz_1e21_V_per_m2": 3.77, "asymmetry": 0.54, "Vzz_axis": "along a", "isotope": "87Rb", "quadrupole_coupling_size_MHz": 12.2, "highest_NQR_line_MHz": 6.37}, "Sr": {"Vzz_1e21_V_per_m2": 8.4, "asymmetry": 0.76, "isotope": "87Sr", "quadrupole_coupling_size_MHz": 61.9, "highest_NQR_line_MHz": 9.82}, "Cr": {"Vzz_1e21_V_per_m2": 6.44, "asymmetry": 0.01, "isotope": "53Cr", "quadrupole_coupling_size_MHz": 23.3, "highest_NQR_line_MHz": 11.7}, "F1": {"Vzz_1e21_V_per_m2": 8.97, "asymmetry": 0.4}, "F2": {"Vzz_1e21_V_per_m2": -0.31, "asymmetry": 0.3}, "F3": {"Vzz_1e21_V_per_m2": 7.51, "asymmetry": 0.23}}}, "ground_state": {"method": "r²SCAN+U", "program": "dft", "energy_above_hull_meV_per_atom": 26, "magnetic_order": "ferromagnetic", "kind_of_order_is_decided_in_this_method": false}, "notes_on_the_results": {"notes": ["The remaining notes are on the crystal's structure and ground state.", "The magnetic order is undecided, since the lowest states are too close to rank with confidence.", "The gap depends on the order: in r²SCAN+U and on the same k-points, another state, with opposed spins and no net moment, has a gap that is 0.06 eV wider."]}, "run_times": {"this_property": ["r²SCAN+U single point with electric field gradients (18 atoms, 144 k-points, spin-polarised): 15 s on 16 vCPUs (Intel Xeon)."]}}